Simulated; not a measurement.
{"series": "V adatoms on metals' bcc (110) faces", "what_changes": "the substrate's metal", "about": "These values are gathered from the members' own records, and the series may have further members that aren't given here. A pair of members is compared in the methods that have both. The methods disagree on it if two put it in opposite orders, each by more than any stated margin, and it's otherwise too close to tell if one is within that margin. Signs are counted likewise. A percentage is null where the mean size is within the margin. Agreement between methods doesn't show that they're right.", "quantities": [{"quantity": "barrier for hopping, in the easiest direction, in eV", "methods_and_checks": ["Plane-wave PAW in the DFT code. Sites and paths were searched on a learned potential that was corrected to each member's first method, and were converged in every semilocal one, while any hybrid's values are single points. A barrier for hopping is the highest saddle on the lowest route that was found from the adatom's lowest site to a copy of it, less that site's energy. On flat faces, mostly of metals, r²SCAN+rVV10's barriers have a median error of 26% against 87 measurements, which misses our mark of 20%."], "members": [{"member": "V(110)", "note": "Its own record lists a doubt.", "PBEsol": 0.128, "r²SCAN+rVV10": 0.125, "RPBE": 0.105}, {"member": "Fe(110)", "note": "Its own record lists a doubt.", "RPBE": 0.182, "r²SCAN+rVV10": 0.206}, {"member": "Nb(110)", "note": "Its own record lists a doubt.", "r²SCAN+rVV10": 0.195, "PBEsol": 0.277, "RPBE": 0.236}, {"member": "Mo(110)", "note": "Its own record lists a doubt.", "r²SCAN+rVV10": 0.41, "PBEsol": 0.412, "RPBE": 0.399}, {"member": "Ta(110)", "r²SCAN+rVV10": 0.274, "PBEsol": 0.377, "RPBE": 0.328}, {"member": "W(110)", "note": "Its own record lists a doubt.", "r²SCAN+rVV10": 0.567, "PBEsol": 0.597, "RPBE": 0.566}], "agreement": {"margin": 0.02, "RPBE against r²SCAN+rVV10": {"on_each_member's_sign": {"agree": 6, "disagree": 0}, "on_each_pair's_order": {"agree": 14, "disagree": 0, "too_close_to_tell": 1}, "mean_difference": 0.0065, "mean_absolute_difference_as_percent_of_the_mean_size": 8.5, "mean_absolute_difference_in_changes_between_members_as_percent_of_their_mean_size": 19.9}, "PBEsol against r²SCAN+rVV10": {"on_each_member's_sign": {"agree": 5, "disagree": 0}, "on_each_pair's_order": {"agree": 10, "disagree": 0}, "mean_difference": 0.044, "mean_absolute_difference_as_percent_of_the_mean_size": 14.0, "mean_absolute_difference_in_changes_between_members_as_percent_of_their_mean_size": 25.6}}}, {"quantity": "adsorption energy, in eV", "methods_and_checks": ["Plane-wave PAW in the DFT code. Sites and paths were searched on a learned potential that was corrected to each member's first method, and were converged in every semilocal one, while any hybrid's values are single points. An adsorption energy is from the clean slab and the free atom, and is negative where the atom binds. Against 26 measured adsorption energies of metal atoms, nearly all on metals, r²SCAN+rVV10's median error is 26% (0.53 eV; always guessing the measured median gives 15%), and it binds too strongly in 21. That misses our mark of 10%."], "members": [{"member": "V(110)", "note": "Its own record lists a doubt.", "PBEsol": -4.989, "r²SCAN+rVV10": -4.227, "RPBE": -4.122}, {"member": "Fe(110)", "note": "Its own record lists a doubt.", "RPBE": -4.789, "r²SCAN+rVV10": -5.027}, {"member": "Nb(110)", "note": "Its own record lists a doubt.", "r²SCAN+rVV10": -3.956, "PBEsol": -4.562, "RPBE": -3.751}, {"member": "Mo(110)", "note": "Its own record lists a doubt.", "r²SCAN+rVV10": -4.298, "PBEsol": -5.085, "RPBE": -4.128}, {"member": "Ta(110)", "r²SCAN+rVV10": -4.447, "PBEsol": -4.989, "RPBE": -4.175}, {"member": "W(110)", "note": "Its own record lists a doubt.", "r²SCAN+rVV10": -4.696, "PBEsol": -5.399, "RPBE": -4.502}], "agreement": {"margin": 0.02, "all methods": {"on_each_member's_sign": {"agree": 6, "disagree": 0}, "on_each_pair's_order": {"agree": 12, "disagree": 1, "too_close_to_tell": 2}}, "RPBE against r²SCAN+rVV10": {"on_each_member's_sign": {"agree": 6, "disagree": 0}, "on_each_pair's_order": {"agree": 14, "disagree": 0, "too_close_to_tell": 1}, "mean_difference": 0.197, "mean_absolute_difference_as_percent_of_the_mean_size": 4.4, "mean_absolute_difference_in_changes_between_members_as_percent_of_their_mean_size": 15.2}, "PBEsol against r²SCAN+rVV10": {"on_each_member's_sign": {"agree": 5, "disagree": 0}, "on_each_pair's_order": {"agree": 8, "disagree": 1, "too_close_to_tell": 1}, "mean_difference": -0.68, "mean_absolute_difference_as_percent_of_the_mean_size": 15.7, "mean_absolute_difference_in_changes_between_members_as_percent_of_their_mean_size": 38.0}}}]}